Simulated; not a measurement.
{"formula": "AuSn", "space_group": "P6_3/mmc", "property": "core-level binding energy in X-ray photoemission", "of": {"line": "Au 4f7/2"}, "method": {"name": "HSE06 without the valence electrons' spin–orbit coupling, with a core electron lifted to the Fermi level on one atom in a supercell of 48 atoms, and the valence electrons relaxed (ΔSCF)", "program": "dft", "known_error": "In our tests without moments, this calculation in HSE06 put 15 measured lines of elements past Ti too low by 0.4 to 2.8 eV, so only differences between one element's crystals should be set against measurements."}, "notes": ["The energies are the calculation's own, with no measured line to set their scale. In the supercell, the DFT code's search for a lower state of the electrons was off. Satellites, vibrations and surfaces are left out."], "values": {"binding_energy_from_the_fermi_level_eV": 83.84, "counted_from": "the Fermi level"}, "structure": {"cell": {"a": 4.355, "c": 5.602}, "sites": [["Au", "2a", 0, 0, 0], ["Sn", "2c", "1/3", "2/3", 0.25]], "relaxed_in": "r²SCAN", "starting_structure": "a measured one from the Crystallography Open Database"}, "ground_state": {"method": "r²SCAN", "program": "dft", "energy_above_hull_meV_per_atom": 0, "magnetic_order": "none"}, "notes_on_the_results": {"notes": ["The same calculation in plain r²SCAN gives 84.95 eV. Part of that difference is the core's own, and alike in all of the element's crystals."]}, "run_times": {"this_property": ["HSE06 single point (4 atoms, 294 k-points): 24 s on 16 vCPUs (AMD EPYC).", "HSE06 ΔSCF core-level binding energy from a ground state and a spin-polarised core-hole run (48 atoms, 24 k-points): 3.2 h on 32 vCPUs (Intel Xeon).", "r²SCAN single point (4 atoms, 288 k-points): 32 s on 4 vCPUs (Intel Xeon).", "r²SCAN ΔSCF core-level binding energy from a ground state and a spin-polarised core-hole run (48 atoms, 24 k-points): 4.2 min on 16 vCPUs (AMD EPYC).", "Together these used 102 vCPU-hours."]}}